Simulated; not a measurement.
{"formula": "Y2PO", "space_group": "Pmmn", "property": "orbital make-up of the electronic states", "method": {"name": "r²SCAN, with Löwdin's projections of the states", "program": "our DFT code", "known_error": "In our tests on 61 crystals, our DFT code and VASP agreed within 0.05 eV on a centre and 1 point on a share nine times in ten, but another choice of orbitals often changes a share by 10 to 60% of itself, and typically moves a centre by 0.1 eV, or by 0.3 for an early metal's d and 0.7 for a metal's p."}, "notes": ["Our DFT code projects the states on free atoms' orbitals, made orthogonal by Löwdin's method, and our own script averages over energy, so counts and shares are approximate.", "A shell's centre is the mean energy of the middle 80% of its filled states, over all its element's atoms, and its marks are the means around their 10% and 90% points. Its count includes its share of the bonds, so a formally empty shell has one too.", "What a shell has below the lowest energy that is counted, as in the 2s bands of N, O and F, is left out, so its count can be short.", "Energies are from the Fermi level, and states are counted down to −12 eV. A shell may have gaps between its marks, so its centre is a mean and needn't be a level. Weight in a distant band can pull a mark far out, and the centre too.", "Densities of states are of both spins, and are converged to about 5%, except beside narrow peaks and in dips. Those at the Fermi level are averaged over about 0.1 eV, so beside a steep edge they take in its tail.", "The rest of the states lies in shells that aren't named, such as most elements' outer s, or in no orbital, as between the atoms. Most metals' empty p shells aren't projected on, so their neighbours' counts and shares take in part of that weight.", "The d shell of Y is wide enough to take in part of the neighbours' states, so its weight in the filled states and at the Fermi level can be too high."], "values": {"filled_shells": {"Y 4d": {"electrons_per_atom": 1.8, "centre_eV": -3.54, "lower_mark_eV": -8.1, "upper_mark_eV": -0.2}, "P 3p": {"electrons_per_atom": 4.0, "centre_eV": -3.17, "lower_mark_eV": -4.3, "upper_mark_eV": -2.3}, "O 2p": {"electrons_per_atom": 4.9, "centre_eV": -5.63, "lower_mark_eV": -6.5, "upper_mark_eV": -4.5}}, "states_at_the_fermi_level_per_eV_per_atom": 0.3, "mean_states_per_eV_per_atom_in_ranges_from_the_fermi_level": {"−1.5 to 0 eV": 0.17, "−0.3 to 0 eV": 0.5, "0 to 0.3 eV": 0.24, "0 to 1.5 eV": 0.41}, "shares_at_the_fermi_level_percent": {"Y 4d": 85, "P 3p": 4, "O 2p": 1, "the rest": 9}, "states_at_the_fermi_level_per_eV_per_atom_of_its_element": {"Y 4d": 0.51, "P 3p": 0.047, "O 2p": 0.017}}, "structure": {"origin_choice": 2, "cell": {"a": 3.783, "b": 4.139, "c": 10.218}, "sites": [["Y", "2a", 0.25, 0.25, 0.1075], ["Y", "2b", 0.25, 0.75, 0.3983], ["P", "2a", 0.25, 0.25, 0.8287], ["O", "2a", 0.25, 0.25, 0.4798]], "relaxed_in": "r²SCAN", "starting_structure": "a calculated one from the Alexandria database"}, "ground_state": {"method": "r²SCAN", "program": "our DFT code", "energy_above_hull_meV_per_atom": 55, "magnetic_order": "none"}, "notes_on_the_results": {"notes": ["Within 1.5 eV of the Fermi level the density of states, per eV and atom and averaged over about 0.1 eV, is highest (0.72) at +0.95 eV. Within 1.5 eV of the Fermi level it is lowest (0.002) at −1.10 eV."]}, "run_times": {"this_property": ["Our DFT code, r²SCAN single point with density of states (8 atoms, 324 k-points, 1,904-point k-mesh for the density of states): 15 s on 16 vCPUs (AMD EPYC)."]}}